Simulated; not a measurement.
{"formula": "LaRh2B2", "space_group": "Fddd", "property": "optical response and colour of a metal", "method": {"name": "r²SCAN", "program": "dft", "known_error": "In our tests on 21 metals, its reflectance near 633 nm missed the measured one by 4 percentage points in the median, but by 19 to 28 in copper, TiN and AuAl₂, and in an earlier test by 38 in VN."}, "notes": ["The spectrum is that of independent particles, without local fields or spin–orbit coupling. The free electrons' damping isn't calculated, but taken as 0.1 eV. The transitions between bands are smeared by 0.1 eV, and their lifetimes, which would smooth peaks and dips, are left out.", "A reflectance is a flat surface's at normal incidence, and the colour is that of its mirror reflection in daylight. They and ε are means over polarisations. The film is free-standing and has that mean ε, and the sunlight is AM1.5G. The sphere is far smaller than the wavelength, and a value for a range is a mean over photon energy. The dip is the lowest clear local minimum from 390 to 750 nm, and its place is only rough.", "r²SCAN misplaces the f levels of La, so the transitions from or to them are unreliable.", "The lowest plasmon is taken as the first energy at which ε₁ rises through zero with an ε₂ under 2, or under 5 if that zero is sharp. The strongest peak of energy loss can lie far higher. Over 8 eV ε₁ often grazes zero, so the plasmon can be many eV wide, and another zero could have counted. Its energy hasn't been tested against measurement."], "structure": {"origin_choice": 2, "cell": {"a": 6.193, "b": 9.349, "c": 10.434}, "sites": [["La", "8a", 0.125, 0.125, 0.125], ["Rh", "16g", 0.125, 0.125, 0.4932], ["B", "16f", 0.125, 0.4483, 0.125]], "relaxed_in": "r²SCAN", "starting_structure": "a calculated one, made by putting other elements into a structure from the Materials Project or the Crystallography Open Database and relaxing it with the learned potential PET-OMat"}, "values": {"unscreened_plasma_energy_of_free_electrons_eV": 3.52, "least_unscreened_plasma_energy_over_polarisations_eV": 3.03, "polarisation_of_plasmon_and_onset": "along a", "lowest_plasmon_eV": 12.28, "interband_onset_eV": null, "reflectance_percent": {"450 nm": 47, "550 nm": 45, "633 nm": 40, "650 nm": 40}, "permittivity_at_633_nm": {"ε1": 9.5, "ε2": 13}, "dip_in_reflectance": {"wavelength_nm": 700, "reflectance_percent": 39}, "interband_ε2": {"0.5 eV": 51, "0.75 eV": 25, "1 eV": 16, "1.25 eV": 13, "1.5 eV": 13, "2 eV": 13, "3 eV": 15, "5 eV": 9.0}, "colour_CIELAB": {"L*": 73, "a*": -4, "b*": -3, "C*": 5}, "sunlight_absorbed_by_an_opaque_piece_percent": 51, "daylight_through_a_10_nm_film_percent": 27, "width_of_hyperbolic_range_eV": 0.0, "absorption_of_a_small_sphere_in_water_um2_per_um3": {"400 to 700 nm": 12, "700 to 1350 nm": 7.9}, "mean_interband_ε2_from_800_to_2500_nm": 20}, "ground_state": {"method": "r²SCAN", "program": "dft", "energy_above_hull_meV_per_atom": 0, "magnetic_order": "none"}, "notes_on_the_results": {"notes": ["The free electrons' plasma energy is 3.52 eV (4.3 along a, 3.0 along b and 3.0 along c). The plasmon is given for light polarised along a, where the crystal conducts best. That polarisation's ε₁ first rises through zero at 1.44 eV, but with an ε₂ of 7.9 that is too damped to count as a plasmon. The lowest zero that is sharp, or has little loss, is the plasmon at 12.28 eV.", "Up to 8 eV, the mean ε₂ of the transitions between bands has a local peak of 19 at 2.5 eV. For light polarised along a, the ε₂ of the transitions between bands is already over 1 at 0.3 eV, the lowest energy that is looked at, so no onset is given. A clear window, in which it stays under 1 just above the plasmon, is looked for only where the plasmon lies under 5 eV.", "At 633 nm, depending on the polarisation, it reflects 36% along a, 41% along b and 44% along c, a contrast of 9 points by the unrounded values.", "Between 0.5 and 5 eV, a small sphere of it in water absorbs with its most prominent peak at 1.37 eV, where its cross-section for each volume is 10 μm² per μm³ and ε is −1.8 + 8.3i for the polarisation that absorbs most. By 5 eV that cross-section has risen further, to 47. The sphere's plasmon needs ε₁ near −3.5 and a small ε₂.", "From 6.79 eV to 7.84 eV, ε₁ is negative for one polarisation and positive for another, and that is the widest of several such stretches. But to count as hyperbolic it has to be larger in size than ε₂ in both, and no such range is 0.05 eV wide. Within that stretch it comes nearest at 7.64 eV, where ε is −0.89 + 5.9i along a, 0.35 + 6.1i along b and 0.57 + 6.0i along c."]}, "run_times": {"this_property": ["r²SCAN single point with independent-particle optics (10 atoms, 432 k-points, 91 empty bands, k·p interpolation between the k-points): 64 min on 4 vCPUs (AMD EPYC)."]}}